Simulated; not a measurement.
{"formula": "In3Al5O12", "space_group": "Ia-3d", "property": "phonon spectrum", "method": {"name": "harmonic phonons by finite displacements in r²SCAN", "program": "The DFT code for the forces and phonopy 4.13 for the interpolation, with our own scripts for the force constants and sums", "known_error": "In our tests of r²SCAN on insulators without moments, the highest optical frequency at Γ, without any longitudinal shift, was typically 1.3% from the measured one (91 crystals) and the entropy at 298 K 1.2% (62), with nine in ten within about 6 and 4%, but one soft polar mode was 30% too low."}, "notes": ["The force constants are from frozen waves at 2 distinct wavevectors, on a superlattice that is at least 11 Å across.", "The LO–TO splitting is from Born charges and ε∞ found by perturbation theory with r²SCAN.", "The sums over the modes are given whether or not the crystal survives to each temperature, and leave out anharmonicity and thermal expansion.", "An instability between the calculated wavevectors could be missed, as could a weak one to a uniform strain.", "The Debye temperature is that of a Debye spectrum with the same mean frequency, and can lie far from the usual one, which rests on the sound waves.", "The dispersion's lines are in the reciprocal axes of the conventional cell, and run from Γ up to the wave that doubles the primitive cell. A point with * is interpolated, which is least sure for the lowest branches, and can make a real mode imaginary. At ζ = 0 the longitudinal modes have their shift for that direction. Only the lowest and the highest modes are listed, and … stands for the rest.", "The remaining notes are on the crystal's structure and ground state.", "The gap in r²SCAN is typically 20 to 30% too narrow, by our tests."], "values": {"has_imaginary_modes": false, "highest_frequency_cm-1": 900, "optical_frequencies_at_gamma_cm-1": [94, 94, 94, 99, 99, 99, 101, 101, 101, 107, 107, 107, 114, 114, 114, 119, 119, 119, 123, 140, 140, 142, 142, 142, 143, 143, 143, 145, 145, 145, 152, 176, 176, 176, 181, 181, 181, 186, 186, 186, 186, 186, 201, 201, 201, 207, 207, 207, 217, 217, 217, 228, 228, 233, 249, 249, 249, 250, 250, 250, 256, 256, 256, 267, 267, 267, 269, 269, 272, 272, 272, 281, 281, 281, 309, 309, 309, 315, 317, 319, 320, 320, 328, 328, 333, 333, 333, 340, 340, 340, 344, 344, 344, 349, 349, 349, 349, 349, 362, 362, 362, 366, 366, 366, 369, 369, 369, 369, 376, 376, 376, 376, 376, 376, 381, 381, 387, 387, 387, 389, 408, 416, 416, 416, 417, 421, 421, 421, 422, 422, 422, 427, 427, 427, 431, 431, 450, 450, 452, 452, 452, 454, 454, 454, 470, 470, 470, 470, 474, 474, 474, 483, 483, 483, 497, 497, 497, 502, 505, 505, 519, 519, 519, 519, 519, 519, 521, 521, 531, 531, 544, 546, 546, 546, 572, 572, 572, 576, 576, 576, 582, 582, 582, 590, 590, 591, 591, 591, 664, 720, 720, 720, 730, 730, 730, 731, 731, 731, 736, 736, 736, 740, 740, 754, 754, 754, 763, 763, 763, 765, 765, 765, 774, 774, 774, 783, 783, 794, 794, 796, 796, 799, 817, 825, 825, 825, 826, 826, 826, 834, 834, 834, 877, 895, 895, 895, 900], "frequencies_at_zone_boundary_cm-1": {"H": [89, 89, 90, 90, 90, 90, 94, 94, 97, 97, 97, 97, 97, 97, 114, 114, 114, 114, 114, 114, 118, 118, 118, 118, 151, 151, 151, 151, 151, 151, 159, 159, 159, 159, 181, 181, 181, 181, 181, 181, 184, 184, 184, 184, 184, 184, 197, 197, 241, 241, 241, 241, 241, 241, 250, 250, 255, 255, 255, 255, 256, 256, 256, 256, 256, 256, 264, 264, 264, 264, 264, 264, 284, 284, 284, 284, 284, 284, 292, 292, 292, 292, 292, 292, 294, 294, 315, 315, 315, 315, 336, 336, 336, 336, 336, 336, 356, 356, 356, 356, 356, 356, 360, 360, 365, 365, 365, 365, 377, 377, 377, 377, 377, 377, 391, 391, 391, 391, 391, 391, 399, 399, 399, 399, 414, 414, 414, 414, 414, 414, 419, 419, 439, 439, 439, 439, 439, 439, 442, 442, 442, 442, 442, 442, 467, 467, 469, 469, 469, 469, 471, 471, 471, 471, 471, 471, 486, 486, 486, 486, 486, 486, 523, 523, 523, 523, 523, 523, 550, 550, 550, 550, 552, 552, 552, 552, 552, 552, 569, 569, 569, 569, 569, 569, 577, 577, 602, 602, 602, 602, 602, 602, 721, 721, 721, 721, 739, 739, 739, 739, 739, 739, 739, 739, 739, 739, 754, 754, 754, 754, 754, 754, 772, 772, 772, 772, 772, 772, 787, 787, 787, 787, 787, 787, 815, 815, 838, 838, 838, 838, 838, 838, 854, 854, 882, 882, 882, 882, 882, 882]}, "dispersion_cm-1": {"(ζ, 0, 0)": {"ζ = 0": [0, 0, 0, 94, 94, 94, 99, 99, 99, 101, 101, 101, 107, 107, 107, 114, 114, 114, 119, 119, 123, 129, 140, 140, 142, 142, 142, 143, 143, 145, 145, 145, 145, "…", 834, 834, 877, 881, 895, 895, 895, 900], "ζ = 1/2*": [57, 57, 90, 90, 92, 92, 96, 96, 96, 97, 102, 103, 103, 110, 110, 111, 113, 113, 116, 116, 126, 126, 126, 131, "…", 879, 882, 890, 890, 891, 891], "ζ = 1": [89, 89, 90, 90, 90, 90, 94, 94, 97, 97, 97, 97, 97, 97, 114, 114, 114, 114, 114, 114, 118, 118, 118, 118, 151, 151, 151, 151, 151, 151, 159, 159, 159, 159, 181, 181, 181, 181, 181, 181, 184, 184, 184, 184, 184, 184, 197, 197, 241, 241, 241, 241, 241, 241, 250, 250, 255, 255, 255, 255, 256, 256, 256, 256, 256, 256, "…", 787, 787, 787, 787, 787, 787, 815, 815, 838, 838, 838, 838, 838, 838, 854, 854, 882, 882, 882, 882, 882, 882]}, "(ζ, ζ, 0)": {"ζ = 0": [0, 0, 0, 94, 94, 94, 99, 99, 99, 101, 101, 101, 107, 107, 107, 114, 114, 114, 119, 119, 123, 129, 140, 140, 142, 142, 142, 143, 143, 145, 145, 145, 145, "…", 834, 834, 877, 881, 895, 895, 895, 900], "ζ = 1/4*": [41, 42, 71, 88, 91, 95, 99, 99, 99, 101, 101, 101, 103, 109, 110, "…", 881, 891, 895, 895, 896], "ζ = 1/2*": [71, 71, 76, 76, 94, 94, 96, 96, 99, 99, 105, 105, 107, 107, 111, 111, 117, 117, 122, 122, 124, 124, 130, 130, 134, 134, 145, 145, 154, 154, "…", 839, 839, 844, 844, 883, 883, 885, 885, 894, 894]}, "(ζ, ζ, ζ)": {"ζ = 0": [0, 0, 0, 94, 94, 94, 99, 99, 99, 101, 101, 101, 107, 107, 107, 114, 114, 114, 119, 119, 123, 129, 140, 140, 142, 142, 142, 143, 143, 145, 145, 145, 145, "…", 834, 834, 877, 881, 895, 895, 895, 900], "ζ = 1/2*": [82, 82, 82, 82, 90, 90, 90, 90, 106, 106, 106, 106, 106, 106, 106, 106, 114, 114, 114, 114, 135, 135, 135, 135, 147, 147, 147, 147, 148, 148, 148, 148, 162, 162, 162, 162, 176, 176, 176, 176, 186, 186, 186, 186, 195, 195, 195, 195, 206, 206, 206, 206, 243, 243, 243, 243, 243, 243, 243, 243, "…", 795, 795, 795, 795, 815, 815, 815, 815, 827, 827, 827, 827, 866, 866, 866, 866, 892, 892, 892, 892], "ζ = 1": [89, 89, 90, 90, 90, 90, 94, 94, 97, 97, 97, 97, 97, 97, 114, 114, 114, 114, 114, 114, 118, 118, 118, 118, 151, 151, 151, 151, 151, 151, 159, 159, 159, 159, 181, 181, 181, 181, 181, 181, 184, 184, 184, 184, 184, 184, 197, 197, 241, 241, 241, 241, 241, 241, 250, 250, 255, 255, 255, 255, 256, 256, 256, 256, 256, 256, "…", 787, 787, 787, 787, 787, 787, 815, 815, 838, 838, 838, 838, 838, 838, 854, 854, 882, 882, 882, 882, 882, 882]}}, "density_of_states": {"bin_width_cm-1": 50, "percent_of_modes": [0, 4, 8, 7, 5, 9, 7, 11, 8, 8, 6, 6, 1, 0, 6, 7, 4, 3, 0]}, "mean_frequency_cm-1": 426, "mean_frequency_by_element_cm-1": {"In": 153, "Al": 460, "O": 480}, "debye_temperature_of_the_mean_frequency_K": 817, "widest_gap_cm-1": 56, "branch_groups": [{"branches": 192, "range_cm-1": [0, 664], "kinetic_energy_percent": {"O": 56, "Al": 25, "In": 19}}, {"branches": 48, "range_cm-1": [720, 900], "kinetic_energy_percent": {"O": 74, "Al": 26}}], "zero_point_energy_meV_per_atom": 79.2, "vibrational_free_energy_meV_per_atom": {"50 K": 79, "100 K": 78, "200 K": 72, "298 K": 58, "600 K": -15, "1000 K": -166}, "vibrational_entropy_J_per_K_mol_atoms": {"50 K": 0.7, "100 K": 3.2, "200 K": 9.7, "298 K": 15.8, "600 K": 30.0, "1000 K": 41.9}, "isochoric_heat_capacity_J_per_K_mol_atoms": {"50 K": 1.9, "100 K": 5.9, "200 K": 13.1, "298 K": 17.5, "600 K": 22.5, "1000 K": 24.0}, "isochoric_specific_heat_at_298_K_J_per_g_K": 0.52, "mean_on_site_force_constant_N_per_m": {"In": 204, "Al": 402, "O": 259}, "rms_displacement_along_one_axis_at_298_K_Å": {"In": 0.067, "Al": 0.06, "O": 0.073}, "rms_displacement_along_one_axis_at_0_K_Å": {"In": 0.034, "Al": 0.042, "O": 0.053}}, "structure": {"cell": {"a": 11.834}, "sites": [["In", "24c", 0.125, 0, 0.25], ["Al", "16a", 0, 0, 0], ["Al", "24d", 0.375, 0, 0.25], ["O", "96h", 0.0287, 0.0521, 0.6499]], "relaxed_in": "r²SCAN", "starting_structure": "a calculated one from the Alexandria database"}, "ground_state": {"method": "r²SCAN", "program": "dft", "energy_above_hull_meV_per_atom": 48, "magnetic_order": "none"}, "notes_on_the_results": {"notes": ["The optical frequencies at Γ are without the shift of the longitudinal modes, which takes none above the highest.", "The zone's boundary is listed only where a wave doubles the cell. The softest mode there has 48% of its kinetic energy on In and 47% on O. O moves furthest."]}, "run_times": {"this_property": ["r²SCAN single point, 19 runs: from 18 s (80 atoms, 32 k-points) to 1.8 min (160 atoms, 16 k-points) on 16 vCPUs (AMD EPYC), summing to 17 min.", "r²SCAN DFPT permittivity and Born charges with their ground state (80 atoms, 3×3×3 k-mesh, further k-points of its own for the field's response): 43 s on 16 vCPUs (AMD EPYC).", "phonopy, phonon spectrum and thermal properties from given force constants (80 atoms): 10 s on 4 vCPUs (AMD EPYC).", "phonopy, phonon density of states from given force constants (80 atoms): 4 s on 4 vCPUs (AMD EPYC).", "phonopy, phonon dispersion from given force constants (80 atoms): 3 s on 4 vCPUs (AMD EPYC).", "Together these used 4.7 vCPU-hours."]}}